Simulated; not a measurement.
{"formula": "CaAg4Zn2Al", "space_group": "R-3m", "property": "relaxed structure and formation energy", "method": {"name": "r²SCAN", "program": "dft", "known_error": "On alloys and other crystals with few anions or none in our tests, it missed measured formation enthalpies by 0.05 eV per atom and volumes by 1.5% on average. Its competing phases and elements may have used any of our builds. Put on one zero, their energies agreed within 0.13 meV per atom in nine of ten, but about one magnetic run in fifty ended in another state."}, "notes": ["A learned potential took the relaxation's first steps, and DFT finished it. No distortion of lower symmetry was looked for, except any that an order of spins or orbitals brings, so the crystal may be unstable against one.", "The hull is built from a list of measured and predicted phases of these elements, in the same method. Most of those were relaxed by a learned potential and then loosely by DFT, which in a few left the potential's cell as it was.", "In our tests the cohesive energies of 22 transition metals missed by 0.4 eV per atom on average, and a compound carries its elements' errors in proportion.", "The states at the Fermi level are averaged over about 0.1 eV.", "A label such as Ag1 counts that element's sites, in the structure's order.", "The formation energy is relative to fcc Ca, fcc Ag, hcp Zn and fcc Al.", "Our list of phases has no other structure of this formula, so none was compared."], "values": {"formation_energy_eV_per_atom": -0.095, "energy_above_hull_meV_per_atom": 115, "cohesive_energy_eV_per_atom": 2.61, "band_gap_eV": 0.0, "states_at_fermi_level_per_eV_per_atom": 0.3, "unenhanced_sommerfeld_coefficient_mJ_per_K2_per_mol_of_atoms": 0.7, "density_g_per_cm3": 7.03, "volume_Å3_per_atom": 18.58, "magnetic_order": "none", "dimensions_of_bonding": 3, "is_polar": false, "nearest_neighbours_Å": {"Ag–Al": 2.56, "Ag–Zn": 2.64, "Ca–Ag": 3.11}, "neighbours": {"Ca": "8 Ag (6 at 3.11 and 2 at 3.39 Å) and 6 Zn at 3.42 Å", "Ag1": "3 Al at 2.73 Å, 4 Zn (3 at 2.83 and 1 at 2.93 Å), 6 Ag (3 at 3.08 and 3 at 3.14 Å) and 1 Ca at 3.39 Å", "Ag2": "1 Al at 2.56 Å, 3 Zn at 2.64 Å, 3 Ag at 3.08 Å and 3 Ca at 3.11 Å", "Zn": "7 Ag (3 at 2.64, 3 at 2.83 and 1 at 2.93 Å), 3 Al at 3.29 Å and 3 Ca at 3.42 Å", "Al": "8 Ag (2 at 2.56 and 6 at 2.73 Å) [cube]"}, "lowest_mixture_of_other_formulas": [{"formula": "CaAg8Zn4", "space_group": "I4/mmm", "share_of_atoms": 0.438, "formation_energy_eV_per_atom": -0.14, "structure_is_from": "OQMD"}, {"formula": "CaAg3Al2", "space_group": "Cmmm", "share_of_atoms": 0.375, "formation_energy_eV_per_atom": -0.275, "structure_is_by_analogy": true}, {"formula": "CaAgZn5", "space_group": "Pnma", "share_of_atoms": 0.101, "formation_energy_eV_per_atom": -0.245, "structure_is_by_analogy": true}, {"formula": "CaAg2Zn3", "space_group": "P6/mmm", "share_of_atoms": 0.086, "formation_energy_eV_per_atom": -0.238, "structure_is_from": "Alexandria"}], "energy_above_that_mixture_meV_per_atom": 115}, "structure": {"cell": {"a": 4.477, "c": 25.693}, "sites": [["Ca", "3a", 0, 0, 0], ["Ag", "6c", 0, 0, 0.1319], ["Ag", "6c", 0, 0, 0.4003], ["Zn", "6c", 0, 0, 0.2459], ["Al", "3b", 0, 0, 0.5]], "relaxed_in": "r²SCAN", "before_relaxation": {"source": "a calculated one from the Alexandria database", "space_group": "R-3m", "cell": {"a": 4.553, "c": 25.386}, "sites": [["Ca", "3a", 0, 0, 0], ["Ag", "6c", 0, 0, 0.1309], ["Ag", "6c", 0, 0, 0.3981], ["Zn", "6c", 0, 0, 0.2481], ["Al", "3b", 0, 0, 0.5]]}}, "notes_on_the_results": {"notes": ["No lower state came from starting with parallel spins."]}, "run_times": {"relaxation_and_ground_state": ["The learned potential PET-MAD, first guess at the structure, which DFT may not use (8 atoms): 13 s on 4 vCPUs (AMD EPYC).", "r²SCAN single point, 5 runs (8 atoms): from 12 s (256 k-points, light settings) to 23 s (722 k-points) on 4 vCPUs (Intel Xeon), summing to 89 s.", "r²SCAN relaxation, 2 runs (8 atoms): 7 s (722 k-points, 5 steps) and 9 s (338 k-points, 6 steps) on 16 vCPUs.", "r²SCAN single point with band energies (8 atoms, 392 k-points, bands at 156 k-points): 12 s on 16 vCPUs (Intel Xeon).", "Together these used 14 vCPU-minutes."]}}